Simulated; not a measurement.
{"material": "amorphous La₀.₈Zr₀.₂O₁.₆ on 4H-SiC", "family": "amorphous insulators on GaN and silicon carbide", "design": {"channel": "4H-SiC", "host": "La", "guest": "Zr", "share": 0.2, "nitrogen": 0}, "what": "one cell of amorphous La₀.₈Zr₀.₂O₁.₆", "formula": "La28Zr7O56", "method": "Quenched from the melt with the learned potential PET-MAD, which also gave the vibrations, and relaxed with its cell in r²SCAN (our DFT code). The gap with vibrations is from one snapshot, so its difference from the gap at rest is noisy. A gap is at Γ. It passes over one filled level for every 20 anions, and up to as many empty ones that are spread over fewer than ten atoms. The optical permittivity is from r²SCAN in VASP.", "check_against_measurements": {"summary": "Barriers for holes were compared with 18 photoemission values from three groups, mostly of simple oxides on GaN. A change of insulator within one group's values was 0.63 eV off, against 1.03 eV for predicting no change, but among the metal oxides alone it was hardly better than predicting no change. Barriers for electrons failed the same check (1.6 eV off, no better than no change), and oxynitrides, the interface's own dipole and the other properties are unchecked.", "properties": {"barrier for holes": {"bar": "missed, with an error in a change of 0.63 eV, where 0.5 was allowed and predicting no change gives 1.03", "least_change_taken_as_resolved": "0.65 eV"}}, "failed": {"barrier for electrons": "an error in a change of 1.63 eV, against a bar of 0.50 and 1.60 for predicting no change"}}, "known_limit": "Against 12 measured cases on GaN and SiC, ten of this method's conduction edges were within about 0.8 eV, as often high as low. MgO's was about 3 eV too low, and that of an oxide of Al and Ti 1.5 eV too high. So a change in the barrier for electrons between insulators was no better than predicting none.", "caveats": ["By our own rule, a cell is partly crystallised if its cations' strongest Bragg peak is over half a perfect crystal's. Glassy ones have 0.15 to 0.4 of it, and some lie between.", "The hybrid's gaps of these glasses can miss those of real films by about 2 eV either way. Silica's is 9.9 eV against a measured 8.9 (Afanas'ev and Stesmans, 2000), and MgO's barriers on GaN are 2.3 eV for holes and 0.1 for electrons, against a measured 1.2 and 2.8 (Supardan and colleagues, 2019)."], "quench_ps": 13.8, "partly_crystallised": true, "density_g_cm3": 6.012, "optical_permittivity_zz": 4.268, "gap_ev": {"r2scan": 3.973, "hse06": 4.969, "dielectric_dependent_pbe0": 5.576, "dielectric_dependent_pbe0_with_vibrations": 5.487}, "cations": {"La": {"anions_around": 6.679, "median_bond_angstrom": 2.461}, "Zr": {"anions_around": 5.714, "median_bond_angstrom": 2.092}}, "largest_force_left_ev_angstrom": 0.046, "structure_from_learned_potential": {"lattice_angstrom": [[11.417, 0.0, 0.0], [0.0, 11.417, 0.0], [0.0, 0.0, 11.417]], "sites_fractional": [["La", 0.5802, 0.5953, 0.8881], ["O", 0.4619, 0.7221, 0.7819], ["Zr", 0.6497, 0.9481, 0.9756], ["La", 0.1816, 0.9509, 0.253], ["O", 0.4162, 0.6127, 0.2856], ["La", 0.7607, 0.4542, 0.6001], ["La", 0.3649, 0.8923, 0.8393], ["La", 0.2025, 0.2131, 0.761], ["O", 0.173, 0.4098, 0.1352], ["La", 0.3082, 0.7016, 0.4322], ["O", 0.5993, 0.0739, 0.0939], ["O", 0.3832, 0.845, 0.603], ["La", 0.5449, 0.462, 0.2466], ["Zr", 0.1265, 0.781, 0.0026], ["O", 0.0462, 0.1654, 0.8915], ["O", 0.9442, 0.0256, 0.6463], ["O", 0.8976, 0.5191, 0.4695], ["La", 0.3692, 0.0345, 0.5238], ["O", 0.4277, 0.6023, 0.5701], ["O", 0.1908, 0.7288, 0.178], ["La", 0.7738, 0.9234, 0.5327], ["O", 0.6368, 0.3014, 0.7265], ["La", 0.4581, 0.3927, 0.6158], ["O", 0.3783, 0.8862, 0.2842], ["O", 0.1736, 0.4369, 0.8179], ["Zr", 0.8676, 0.9765, 0.2174], ["Zr", 0.1161, 0.5666, 0.1927], ["O", 0.7318, 0.0865, 0.8598], ["La", 0.8316, 0.7159, 0.7648], ["La", 0.0578, 0.2116, 0.099], ["O", 0.9997, 0.8869, 0.0941], ["La", 0.8253, 0.692, 0.1062], ["O", 0.6981, 0.2855, 0.2546], ["La", 0.2598, 0.301, 0.3282], ["O", 0.8331, 0.3194, 0.8732], ["O", 0.9195, 0.518, 0.7136], ["Zr", 0.5842, 0.1378, 0.739], ["La", 0.9888, 0.701, 0.4218], ["O", 0.158, 0.5639, 0.3647], ["La", 0.9693, 0.46, 0.9016], ["O", 0.7188, 0.5461, 0.2036], ["O", 0.6769, 0.8389, 0.6914], ["O", 0.2715, 0.6923, 0.9388], ["O", 0.8802, 0.8453, 0.3344], ["O", 0.9529, 0.5953, 0.2417], ["O", 0.2586, 0.9161, 0.0268], ["O", 0.3117, 0.228, 0.932], ["O", 0.1569, 0.6597, 0.5974], ["O", 0.5135, 0.1133, 0.3871], ["O", 0.2362, 0.012, 0.7138], ["La", 0.575, 0.9409, 0.2874], ["La", 0.8633, 0.4119, 0.2948], ["O", 0.7925, 0.848, 0.9253], ["La", 0.741, 0.2448, 0.0358], ["O", 0.2136, 0.1179, 0.4311], ["O", 0.915, 0.7844, 0.5923], ["O", 0.4204, 0.3139, 0.1549], ["O", 0.5056, 0.0306, 0.8718], ["O", 0.2321, 0.1441, 0.1872], ["O", 0.868, 0.095, 0.072], ["O", 0.4266, 0.1776, 0.666], ["La", 0.0846, 0.4548, 0.559], ["O", 0.2765, 0.3706, 0.531], ["O", 0.7238, 0.8831, 0.1458], ["O", 0.7573, 0.0525, 0.3468], ["O", 0.059, 0.3223, 0.364], ["O", 0.6685, 0.0973, 0.5927], ["O", 0.7912, 0.5924, 0.9318], ["O", 0.4799, 0.5487, 0.0556], ["O", 0.6565, 0.6045, 0.6796], ["O", 0.5324, 0.8178, 0.9919], ["La", 0.011, 0.1512, 0.4595], ["La", 0.9388, 0.9906, 0.9038], ["O", 0.0539, 0.8218, 0.8425], ["O", 0.9119, 0.349, 0.1025], ["O", 0.036, 0.6269, 0.0277], ["La", 0.1032, 0.8749, 0.6381], ["La", 0.2828, 0.6046, 0.7485], ["La", 0.3972, 0.1235, 0.0724], ["Zr", 0.6665, 0.2084, 0.412], ["La", 0.3952, 0.7307, 0.1216], ["O", 0.4333, 0.471, 0.8102], ["O", 0.0401, 0.2693, 0.636], ["O", 0.148, 0.8552, 0.4347], ["O", 0.5958, 0.3711, 0.4595], ["La", 0.8611, 0.2045, 0.7154], ["O", 0.8217, 0.2663, 0.4927], ["O", 0.5943, 0.831, 0.4629], ["Zr", 0.5405, 0.7439, 0.6181], ["La", 0.3277, 0.4192, 0.9888], ["O", 0.0081, 0.076, 0.2665]]}, "structure_after_r2scan": {"lattice_angstrom": [[11.571, 0.086, 0.107], [0.086, 11.544, 0.079], [0.107, 0.079, 11.218]], "sites_fractional": [["La", 0.5813, 0.5999, 0.8872], ["O", 0.4623, 0.728, 0.783], ["Zr", 0.6527, 0.9486, 0.974], ["La", 0.1829, 0.9457, 0.2462], ["O", 0.4089, 0.605, 0.2836], ["La", 0.7698, 0.4508, 0.6225], ["La", 0.3648, 0.8979, 0.8378], ["La", 0.2005, 0.215, 0.7599], ["O", 0.168, 0.4134, 0.1242], ["La", 0.3039, 0.6979, 0.4301], ["O", 0.599, 0.0737, 0.0927], ["O", 0.3841, 0.8459, 0.5975], ["La", 0.5446, 0.4611, 0.2473], ["Zr", 0.1251, 0.7768, 0.0029], ["O", 0.0509, 0.1722, 0.9007], ["O", 0.9473, 0.0252, 0.65], ["O", 0.9004, 0.5119, 0.4787], ["La", 0.3699, 0.0365, 0.5218], ["O", 0.4292, 0.6056, 0.5697], ["O", 0.1871, 0.722, 0.1819], ["La", 0.7726, 0.9221, 0.532], ["O", 0.627, 0.3016, 0.7279], ["La", 0.458, 0.3936, 0.6142], ["O", 0.3803, 0.88, 0.2797], ["O", 0.1724, 0.4384, 0.8019], ["Zr", 0.8692, 0.9728, 0.2205], ["Zr", 0.1116, 0.5639, 0.1931], ["O", 0.7318, 0.0916, 0.8612], ["La", 0.8348, 0.7205, 0.7691], ["La", 0.0534, 0.2144, 0.114], ["O", 0.0042, 0.8862, 0.0949], ["La", 0.8207, 0.6915, 0.112], ["O", 0.6961, 0.2859, 0.2493], ["La", 0.2564, 0.3048, 0.327], ["O", 0.8287, 0.3303, 0.8545], ["O", 0.9253, 0.5323, 0.7215], ["Zr", 0.5798, 0.1401, 0.7386], ["La", 0.9856, 0.6967, 0.4246], ["O", 0.1541, 0.5535, 0.3669], ["La", 0.971, 0.456, 0.9056], ["O", 0.7152, 0.551, 0.2149], ["O", 0.6735, 0.8356, 0.6923], ["O", 0.2705, 0.6827, 0.9445], ["O", 0.8745, 0.8377, 0.3355], ["O", 0.9494, 0.592, 0.2445], ["O", 0.2577, 0.9063, 0.0262], ["O", 0.3244, 0.2333, 0.9238], ["O", 0.1593, 0.6628, 0.5996], ["O", 0.517, 0.1103, 0.3847], ["O", 0.2363, 0.0139, 0.7157], ["La", 0.5753, 0.9395, 0.284], ["La", 0.8563, 0.4134, 0.2994], ["O", 0.8003, 0.8577, 0.9229], ["La", 0.7439, 0.2428, 0.0335], ["O", 0.2117, 0.123, 0.4413], ["O", 0.9186, 0.7903, 0.5935], ["O", 0.4134, 0.3156, 0.1604], ["O", 0.5083, 0.0264, 0.8703], ["O", 0.2338, 0.1413, 0.1879], ["O", 0.8717, 0.0965, 0.0768], ["O", 0.4276, 0.1767, 0.661], ["La", 0.0883, 0.4613, 0.5758], ["O", 0.2756, 0.3705, 0.5306], ["O", 0.7286, 0.8869, 0.1451], ["O", 0.7584, 0.051, 0.3463], ["O", 0.0524, 0.3085, 0.3322], ["O", 0.6712, 0.0991, 0.5932], ["O", 0.7857, 0.597, 0.9358], ["O", 0.4839, 0.5424, 0.0545], ["O", 0.6582, 0.6035, 0.6742], ["O", 0.5415, 0.8165, 0.001], ["La", 0.0124, 0.1548, 0.4585], ["La", 0.9479, 0.9954, 0.9069], ["O", 0.0613, 0.826, 0.8415], ["O", 0.9051, 0.3513, 0.0972], ["O", 0.0319, 0.628, 0.0262], ["La", 0.1045, 0.879, 0.6343], ["La", 0.288, 0.6104, 0.7492], ["La", 0.4003, 0.1303, 0.0746], ["Zr", 0.6655, 0.2067, 0.4103], ["La", 0.393, 0.7277, 0.1186], ["O", 0.4353, 0.4769, 0.8089], ["O", 0.033, 0.2741, 0.6367], ["O", 0.1435, 0.8497, 0.4288], ["O", 0.5916, 0.3664, 0.4569], ["La", 0.8538, 0.1973, 0.7101], ["O", 0.8183, 0.2645, 0.4884], ["O", 0.601, 0.8287, 0.46], ["Zr", 0.5416, 0.7437, 0.6138], ["La", 0.3306, 0.4205, 0.987], ["O", 0.0098, 0.0637, 0.2723]]}, "run_times": ["r²SCAN and HSE06 on the channel's crystal in our DFT code (8 atoms): 8 s on 16 vCPUs (Intel Xeon).", "melt, quench and vibrations of the glass with PET-MAD, 6 runs (91 atoms): 1,679 to 1,784 s each on 4 vCPUs (AMD EPYC).", "r²SCAN relaxation of the glass in our DFT code, 6 runs (91 atoms): 136 to 759 s each on 16 vCPUs (AMD EPYC, Intel Xeon).", "levels of the glass in our DFT code, once with HSE06 and twice with dielectric-dependent PBE0, 6 runs (91 atoms): 269 to 463 s each on 16 vCPUs (AMD EPYC, Intel Xeon).", "melt and quench of the insulator on the channel with PET-MAD, 10 runs (271 atoms): 779 to 1,864 s each on 16 vCPUs (AMD EPYC, Intel Xeon).", "r²SCAN relaxation of the stack in our DFT code, 10 runs (367 atoms): 236 to 747 s each on 16 vCPUs (AMD EPYC, Intel Xeon)."]}